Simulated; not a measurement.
{"formula": "Pr3Os", "space_group": "Pnma", "property": "orbital make-up of the electronic states", "method": {"name": "r²SCAN, with Löwdin's projections of the states", "program": "our DFT code", "known_error": "In our tests on 61 crystals, our DFT code and VASP agreed within 0.05 eV on a centre and 1 point on a share nine times in ten, but another choice of orbitals often changes a share by 10 to 60% of itself, and typically moves a centre by 0.1 eV, or by 0.3 for an early metal's d and 0.7 for a metal's p."}, "notes": ["Our DFT code projects the states on free atoms' orbitals, made orthogonal by Löwdin's method, and our own script averages over energy, so counts and shares are approximate.", "A shell's centre is the mean energy of the middle 80% of its filled states, over all its element's atoms, and its marks are the means around their 10% and 90% points. Its count includes its share of the bonds, so a formally empty shell has one too.", "Energies are from the Fermi level, and states are counted down to −12 eV, or −17 for Pr 5d. A shell may have gaps between its marks, so its centre is a mean and needn't be a level. Weight in a distant band can pull a mark far out, and the centre too.", "Densities of states are of both spins, and are converged to about 5%, except beside narrow peaks and in dips. Those at the Fermi level are averaged over about 0.1 eV, so beside a steep edge they take in its tail.", "The rest of the states lies in shells that aren't named, such as most elements' outer s, or in no orbital, as between the atoms. Most metals' empty p shells aren't projected on, so their neighbours' counts and shares take in part of that weight.", "The d shell of Pr is wide enough to take in part of the neighbours' states, so its weight in the filled states and at the Fermi level can be too high.", "These states are calculated without spin–orbit coupling, which would split Os 5d.", "The remaining notes are on the crystal's structure and ground state.", "Pr is calculated as trivalent, with its 4f electrons held in the core, so their moment and levels are left out. Its PAW file is pslibrary's, regenerated with an added f projector that was set by agreement with VASP.", "The ground state's values with spin–orbit coupling are our DFT code's without it, plus the changes that VASP finds in r²SCAN, since our DFT code can't add it with our PAW files that hold 4f electrons in the core."], "values": {"filled_shells": {"Pr 5d": {"electrons_per_atom": 2.2, "centre_eV": -1.6, "lower_mark_eV": -3.0, "upper_mark_eV": -0.3}, "Os 5d": {"electrons_per_atom": 7.1, "centre_eV": -1.96, "lower_mark_eV": -2.6, "upper_mark_eV": -1.1}}, "states_at_the_fermi_level_per_eV_per_atom": 0.93, "mean_states_per_eV_per_atom_in_ranges_from_the_fermi_level": {"−1.5 to 0 eV": 0.84, "−0.3 to 0 eV": 0.88, "0 to 0.3 eV": 1.04, "0 to 1.5 eV": 1.17}, "shares_at_the_fermi_level_percent": {"Pr 5d": 74, "Os 5d": 11, "the rest": 14}, "states_at_the_fermi_level_per_eV_per_atom_of_its_element": {"Pr 5d": 0.92, "Os 5d": 0.42}}, "structure": {"cell": {"a": 7.507, "b": 9.763, "c": 6.646}, "sites": [["Pr", "4c", 0.0482, 0.25, 0.1411], ["Pr", "8d", 0.1726, 0.0678, 0.6736], ["Os", "4c", 0.3891, 0.25, 0.9541]], "relaxed_in": "r²SCAN", "starting_structure": "a calculated one from the Materials Project"}, "ground_state": {"method": "r²SCAN", "program": "our DFT code", "energy_above_hull_meV_per_atom": 6, "magnetic_order_without_4f_moments": "none"}, "notes_on_the_results": {"notes": ["Within 1.5 eV of the Fermi level the density of states, per eV and atom and averaged over about 0.1 eV, is highest (1.78) at the lower end of that range. Within 1.5 eV of the Fermi level it is lowest (0.61) at −0.80 eV."]}, "run_times": {"this_property": ["Our DFT code, r²SCAN single point with density of states (16 atoms, 120 k-points, 630-point k-mesh for the density of states): 70 s on 16 vCPUs (AMD EPYC)."]}}